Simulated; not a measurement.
{"formula": "Y8CuTe4Se3", "space_group": "R-3m", "property": "plasma frequency and Fermi velocity", "method": {"name": "r²SCAN+rVV10", "program": "The DFT code and BoltzTraP2 26.3.1", "known_error": "In our tests on 28 metals, its plasma frequencies missed the measured ones by 13% in the median and were mostly too high, most of all in the magnets Fe and FeSn, at 1.7 and 2.6 times the measured."}, "notes": ["BoltzTraP2 interpolated the bands from 146 irreducible k-points. The sums over the Fermi surface are at 300 K, without spin–orbit coupling. The plasma frequency is Drude's, unscreened. All electrons are taken to have one mean free path λ, which isn't calculated. Correlations that make electrons heavier are left out."], "structure": {"cell": {"a": 8.351, "c": 21.004}, "sites": [["Y", "6c", 0, 0, 0.2591], ["Y", "18h", 0.1581, 0.8419, 0.0723], ["Cu", "3a", 0, 0, 0], ["Te", "3b", 0, 0, 0.5], ["Te", "9d", 0.5, 0, 0.5], ["Se", "9e", 0.5, 0, 0]], "relaxed_in": "r²SCAN+rVV10", "starting_structure": "a calculated one from the Alexandria database"}, "values": {"plasma_frequency_eV": 2.43, "rms_fermi_velocity_1e5_m_per_s": 3.23, "resistivity_times_mean_free_path_1e-16_ohm_m2": 29.3, "lowest_plasma_frequency_eV": 2.2, "highest_plasma_frequency_eV": 2.54, "resistivity_times_mean_free_path_along_best_axis_1e-16_ohm_m2": 27.0, "resistivity_times_mean_free_path_along_worst_axis_1e-16_ohm_m2": 35.6}, "ground_state": {"method": "r²SCAN+rVV10", "program": "dft", "energy_above_hull_meV_per_atom": 15, "magnetic_order": "none"}, "notes_on_the_results": {"notes": ["The plasma frequency is 2.54 eV in the ab plane and 2.20 along c, with a root mean square of 2.43. On their own k-mesh, these sums have 0.57 states per eV and atom at the Fermi level.", "The resistivity times λ is 27.0 × 10⁻¹⁶ Ω m² in the ab plane and 35.6 along c, with a harmonic mean of 29.3."]}, "run_times": {"this_property": ["r²SCAN+rVV10 single point with band energies, 5 runs (16 atoms, 5×5×5 k-mesh): from 15 s (bands at 32 k-points) to 54 s (bands at 320 k-points) on 16 vCPUs (Intel Xeon), summing to 2.7 min.", "BoltzTraP2, band interpolation and Boltzmann transport, 3 runs (16 atoms): from 2 s (8 bands, 32 irreducible k-points) to 2 s (7 bands, 146 irreducible k-points) on 4 vCPUs (Intel Xeon), summing to 6 s.", "Together these used 44 vCPU-minutes."]}}